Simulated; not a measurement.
{"series": "Ions by the loss of X from GaCl2X, in the gas", "what_changes": "the ligand X", "about": "These values are gathered from the members' own records, and the series may have further members that aren't given here. A pair of members is compared in the methods that have both. The methods disagree on it if two put it in opposite orders, each by more than any stated margin, and it's otherwise too close to tell if one is within that margin. Signs are counted likewise. A percentage is null where the mean size is within the margin. Agreement between methods doesn't show that they're right.", "quantities": [{"quantity": "the threshold at 0 K of dissociative attachment, with the electron on what is lost, in eV", "methods_and_checks": ["A threshold is the least energy that an electron has to bring for the parts at rest, with no barrier or resonance calculated, and a negative one means that the step gives out energy. Single points in PySCF, in a triple-zeta basis with diffuse functions (quadruple zeta for CCSD(T)), on ωB97X-D3(BJ) structures, with a shared spin–orbit shift and, unless the value is vertical, zero-point energy. A member may never have been made. Each ion has the lowest form that any start reached. Other isomers weren't searched for, and may lie lower. Thresholds of attachment aren't checked against measurements."], "members": [{"member": "e⁻ + GaCpCl2 → GaCl2 + Cp⁻ (X = Cp)", "ωB97M-V": 0.8, "PBE0-D3(BJ)": 0.84, "r²SCAN-D4": 0.81, "B2GP-PLYP-D3(BJ)": 0.91, "CCSD(T)": 0.91}, {"member": "e⁻ + GaHCl2 → GaCl2 + H⁻ (X = H)", "ωB97M-V": 2.51, "PBE0-D3(BJ)": 2.55, "r²SCAN-D4": 2.49, "B2GP-PLYP-D3(BJ)": 2.7, "CCSD(T)": 2.61}, {"member": "e⁻ + GaMeCl2 → GaCl2 + CH3⁻ (X = Me)", "ωB97M-V": 3.16, "PBE0-D3(BJ)": 3.19, "r²SCAN-D4": 3.1, "B2GP-PLYP-D3(BJ)": 3.22, "CCSD(T)": 3.21}, {"member": "e⁻ + GaEtCl2 → GaCl2 + C2H5⁻ (X = Et)", "ωB97M-V": 3.27, "PBE0-D3(BJ)": 3.3, "r²SCAN-D4": 3.21, "B2GP-PLYP-D3(BJ)": 3.35, "CCSD(T)": 3.33}, {"member": "e⁻ + Ga(CH2tBu)Cl2 → GaCl2 + CH2tBu⁻ (X = CH2tBu, neopentyl)", "ωB97M-V": 3.04, "PBE0-D3(BJ)": 3.08, "r²SCAN-D4": 2.94, "B2GP-PLYP-D3(BJ)": 3.13}, {"member": "e⁻ + Ga(CH2SiMe3)Cl2 → GaCl2 + CH2SiMe3⁻ (X = CH2SiMe3, trimethylsilylmethyl)", "ωB97M-V": 2.43, "PBE0-D3(BJ)": 2.48, "r²SCAN-D4": 2.37, "B2GP-PLYP-D3(BJ)": 2.54}, {"member": "e⁻ + Ga(CH2Ph)Cl2 → GaCl2 + CH2Ph⁻ (X = CH2Ph, benzyl)", "ωB97M-V": 1.79, "PBE0-D3(BJ)": 1.74, "r²SCAN-D4": 1.61, "B2GP-PLYP-D3(BJ)": 1.87}, {"member": "e⁻ + GaPhCl2 → GaCl2 + Ph⁻ (X = Ph)", "ωB97M-V": 2.55, "PBE0-D3(BJ)": 2.63, "r²SCAN-D4": 2.55, "B2GP-PLYP-D3(BJ)": 2.71, "CCSD(T)": 2.67}, {"member": "e⁻ + Ga(SiMe3)Cl2 → GaCl2 + SiMe3⁻ (X = SiMe3, trimethylsilyl)", "ωB97M-V": 2.27, "PBE0-D3(BJ)": 2.34, "r²SCAN-D4": 2.28, "B2GP-PLYP-D3(BJ)": 2.4, "CCSD(T)": 2.28}, {"member": "e⁻ + Ga(SiCl3)Cl2 → GaCl2 + SiCl3⁻ (X = SiCl3, trichlorosilyl)", "ωB97M-V": -0.16, "PBE0-D3(BJ)": -0.04, "r²SCAN-D4": -0.04, "B2GP-PLYP-D3(BJ)": 0.04, "CCSD(T)": 0.01}, {"member": "e⁻ + Ga(GeH3)Cl2 → GaCl2 + GeH3⁻ (X = GeH3, germyl)", "ωB97M-V": 1.16, "PBE0-D3(BJ)": 1.21, "r²SCAN-D4": 1.13, "B2GP-PLYP-D3(BJ)": 1.37, "CCSD(T)": 1.27}, {"member": "e⁻ + GaFCl2 → GaCl2 + F⁻ (X = F)", "ωB97M-V": 1.81, "PBE0-D3(BJ)": 1.77, "r²SCAN-D4": 1.81, "B2GP-PLYP-D3(BJ)": 1.82, "CCSD(T)": 1.94}, {"member": "e⁻ + GaCl2Br → GaCl2 + Br⁻ (X = Br)", "ωB97M-V": 0.23, "PBE0-D3(BJ)": 0.25, "r²SCAN-D4": 0.21, "B2GP-PLYP-D3(BJ)": 0.32, "CCSD(T)": 0.32}, {"member": "e⁻ + GaCl2I → GaCl2 + I⁻ (X = I)", "ωB97M-V": -0.11, "PBE0-D3(BJ)": -0.07, "r²SCAN-D4": -0.13, "B2GP-PLYP-D3(BJ)": 0.03, "CCSD(T)": -0.03}, {"member": "e⁻ + GaCl2(NH2) → GaCl2 + NH2⁻ (X = NH2, amido)", "ωB97M-V": 3.0, "PBE0-D3(BJ)": 3.0, "r²SCAN-D4": 2.93, "B2GP-PLYP-D3(BJ)": 3.04, "CCSD(T)": 3.06}, {"member": "e⁻ + GaCl2(NHtBu) → GaCl2 + NHtBu⁻ (X = NHtBu, tert-butylamido)", "ωB97M-V": 2.71, "PBE0-D3(BJ)": 2.71, "r²SCAN-D4": 2.58, "B2GP-PLYP-D3(BJ)": 2.81}, {"member": "e⁻ + GaCl2(NMe2) → GaCl2 + NMe2⁻ (X = NMe2, dimethylamido)", "ωB97M-V": 2.66, "PBE0-D3(BJ)": 2.6, "r²SCAN-D4": 2.5, "B2GP-PLYP-D3(BJ)": 2.78, "CCSD(T)": 2.82}, {"member": "e⁻ + GaCl2(NEtMe) → GaCl2 + NEtMe⁻ (X = NEtMe, ethylmethylamido)", "ωB97M-V": 2.54, "PBE0-D3(BJ)": 2.49, "r²SCAN-D4": 2.37, "B2GP-PLYP-D3(BJ)": 2.66, "CCSD(T)": 2.7}, {"member": "e⁻ + GaCl2(NEt2) → GaCl2 + NEt2⁻ (X = NEt2, diethylamido)", "ωB97M-V": 2.45, "PBE0-D3(BJ)": 2.4, "r²SCAN-D4": 2.27, "B2GP-PLYP-D3(BJ)": 2.58}, {"member": "e⁻ + GaCl2(NiPr2) → GaCl2 + NiPr2⁻ (X = NiPr2, diisopropylamido)", "ωB97M-V": 2.4, "PBE0-D3(BJ)": 2.36, "r²SCAN-D4": 2.22, "B2GP-PLYP-D3(BJ)": 2.53}, {"member": "e⁻ + GaCl2(NC4H8) → GaCl2 + NC4H8⁻ (X = NC4H8, pyrrolidino)", "ωB97M-V": 2.58, "PBE0-D3(BJ)": 2.52, "r²SCAN-D4": 2.38, "B2GP-PLYP-D3(BJ)": 2.67, "CCSD(T)": 2.68}, {"member": "e⁻ + GaCl2(NSi2H6) → GaCl2 + NSi2H6⁻ (X = NSi2H6, disilylamido)", "ωB97M-V": 0.92, "PBE0-D3(BJ)": 0.9, "r²SCAN-D4": 0.79, "B2GP-PLYP-D3(BJ)": 1.12, "CCSD(T)": 1.07}, {"member": "e⁻ + GaCl2(hmds) → GaCl2 + hmds⁻ (X = hmds, bis(trimethylsilyl)amido)", "ωB97M-V": 1.34, "PBE0-D3(BJ)": 1.38, "r²SCAN-D4": 1.25, "B2GP-PLYP-D3(BJ)": 1.5}, {"member": "e⁻ + GaCl2(OH) → GaCl2 + OH⁻ (X = OH, hydroxo)", "ωB97M-V": 2.48, "PBE0-D3(BJ)": 2.48, "r²SCAN-D4": 2.46, "B2GP-PLYP-D3(BJ)": 2.5, "CCSD(T)": 2.57}, {"member": "e⁻ + GaCl2(OMe) → GaCl2 + OCH3⁻ (X = OMe, methoxo)", "ωB97M-V": 2.11, "PBE0-D3(BJ)": 2.04, "r²SCAN-D4": 2.01, "B2GP-PLYP-D3(BJ)": 2.2, "CCSD(T)": 2.27}, {"member": "e⁻ + GaCl2(OiPr) → GaCl2 + OiPr⁻ (X = OiPr, isopropoxo)", "ωB97M-V": 1.97, "PBE0-D3(BJ)": 1.9, "r²SCAN-D4": 1.85, "B2GP-PLYP-D3(BJ)": 2.06, "CCSD(T)": 2.11}, {"member": "e⁻ + GaCl2(OtBu) → GaCl2 + OtBu⁻ (X = OtBu, tert-butoxo)", "ωB97M-V": 1.94, "PBE0-D3(BJ)": 1.89, "r²SCAN-D4": 1.82, "B2GP-PLYP-D3(BJ)": 2.05}, {"member": "e⁻ + GaCl2(OCH2CF3) → GaCl2 + OCH2CF3⁻ (X = OCH2CF3, 2,2,2-trifluoroethoxo)", "ωB97M-V": 1.29, "PBE0-D3(BJ)": 1.21, "r²SCAN-D4": 1.2, "B2GP-PLYP-D3(BJ)": 1.37}, {"member": "e⁻ + GaCl2(OPh) → GaCl2 + OPh⁻ (X = OPh, phenoxo)", "ωB97M-V": 0.68, "PBE0-D3(BJ)": 0.59, "r²SCAN-D4": 0.55, "B2GP-PLYP-D3(BJ)": 0.77}, {"member": "e⁻ + GaCl2(OSiH3) → GaCl2 + SiH3O⁻ (X = OSiH3, siloxo)", "ωB97M-V": 1.18, "PBE0-D3(BJ)": 1.14, "r²SCAN-D4": 1.08, "B2GP-PLYP-D3(BJ)": 1.31, "CCSD(T)": 1.32}, {"member": "e⁻ + GaCl2(OSiMe3) → GaCl2 + OSiMe3⁻ (X = OSiMe3, trimethylsiloxo)", "ωB97M-V": 1.51, "PBE0-D3(BJ)": 1.51, "r²SCAN-D4": 1.44, "B2GP-PLYP-D3(BJ)": 1.62}, {"member": "e⁻ + GaCl2(SMe) → GaCl2 + SMe⁻ (X = SMe, methanethiolato)", "ωB97M-V": 1.44, "PBE0-D3(BJ)": 1.5, "r²SCAN-D4": 1.46, "B2GP-PLYP-D3(BJ)": 1.56, "CCSD(T)": 1.54}, {"member": "e⁻ + GaCl2(StBu) → GaCl2 + StBu⁻ (X = StBu, tert-butanethiolato)", "ωB97M-V": 1.29, "PBE0-D3(BJ)": 1.36, "r²SCAN-D4": 1.28, "B2GP-PLYP-D3(BJ)": 1.42}, {"member": "e⁻ + GaCl2(hfac) → GaCl2 + hfac⁻ (X = hfac, hexafluoroacetylacetonato)", "ωB97M-V": 0.36, "PBE0-D3(BJ)": 0.31, "r²SCAN-D4": 0.31, "B2GP-PLYP-D3(BJ)": 0.48}, {"member": "e⁻ + GaCl2(Me-amd) → GaCl2 + Me-amd⁻ (X = Me-amd, N,N'-dimethylacetamidinato)", "ωB97M-V": 2.43, "PBE0-D3(BJ)": 2.43, "r²SCAN-D4": 2.34, "B2GP-PLYP-D3(BJ)": 2.57}, {"member": "e⁻ + GaCl2(iPr-amd) → GaCl2 + iPr-amd⁻ (X = iPr-amd, N,N'-diisopropylacetamidinato)", "ωB97M-V": 2.37, "PBE0-D3(BJ)": 2.38, "r²SCAN-D4": 2.27, "B2GP-PLYP-D3(BJ)": 2.53}, {"member": "e⁻ + GaCl2(dmae) → GaCl2 + dmae⁻ (X = dmae, 2-dimethylaminoethoxo)", "ωB97M-V": 3.03, "PBE0-D3(BJ)": 2.93, "r²SCAN-D4": 2.87, "B2GP-PLYP-D3(BJ)": 3.2}, {"member": "e⁻ + GaCl2(dmp) → GaCl2 + dmp⁻ (X = dmp, 3-dimethylaminopropyl)", "ωB97M-V": 4.14, "PBE0-D3(BJ)": 4.14, "r²SCAN-D4": 4.03, "B2GP-PLYP-D3(BJ)": 4.32}], "agreement": {"margin": 0.05, "all methods": {"on_each_member's_sign": {"agree": 36, "disagree": 0, "too_close_to_tell": 2}, "on_each_pair's_order": {"agree": 649, "disagree": 9, "too_close_to_tell": 45}}, "PBE0-D3(BJ) against ωB97M-V": {"on_each_member's_sign": {"agree": 37, "disagree": 0, "too_close_to_tell": 1}, "on_each_pair's_order": {"agree": 663, "disagree": 0, "too_close_to_tell": 40}, "mean_difference": -0.00342, "mean_absolute_difference_as_percent_of_the_mean_size": 2.3, "mean_absolute_difference_in_changes_between_members_as_percent_of_their_mean_size": 5.5}, "r²SCAN-D4 against ωB97M-V": {"on_each_member's_sign": {"agree": 37, "disagree": 0, "too_close_to_tell": 1}, "on_each_pair's_order": {"agree": 657, "disagree": 4, "too_close_to_tell": 42}, "mean_difference": -0.0782, "mean_absolute_difference_as_percent_of_the_mean_size": 4.4, "mean_absolute_difference_in_changes_between_members_as_percent_of_their_mean_size": 7.1}, "B2GP-PLYP-D3(BJ) against ωB97M-V": {"on_each_member's_sign": {"agree": 36, "disagree": 0, "too_close_to_tell": 2}, "on_each_pair's_order": {"agree": 667, "disagree": 0, "too_close_to_tell": 36}, "mean_difference": 0.118, "mean_absolute_difference_as_percent_of_the_mean_size": 6.1, "mean_absolute_difference_in_changes_between_members_as_percent_of_their_mean_size": 4.7}, "CCSD(T) against ωB97M-V": {"on_each_member's_sign": {"agree": 19, "disagree": 0, "too_close_to_tell": 2}, "on_each_pair's_order": {"agree": 201, "disagree": 0, "too_close_to_tell": 9}, "mean_difference": 0.109, "mean_absolute_difference_as_percent_of_the_mean_size": 5.9, "mean_absolute_difference_in_changes_between_members_as_percent_of_their_mean_size": 4.0}}}, {"quantity": "the threshold at 0 K of dissociative ionisation, in eV", "methods_and_checks": ["A threshold is the least energy that an electron has to bring for the parts at rest, with no barrier or resonance calculated, and a negative one means that the step gives out energy. Single points in PySCF, in a triple-zeta basis with diffuse functions (quadruple zeta for CCSD(T)), on ωB97X-D3(BJ) structures, with a shared spin–orbit shift and, unless the value is vertical, zero-point energy. A member may never have been made. Each ion has the lowest form that any start reached. Other isomers weren't searched for, and may lie lower. The check that follows covers only the members that are marked as within it. On 16 measured thresholds of dissociative ionisation (of halomethanes, three hydrides and three carbonyls), ωB97M-V is off by a mean of 0.25 eV (2.1%), which passes the limit of 3% that was set beforehand, as do its trends."], "members": [{"member": "e⁻ + GaCpCl2 → GaCl2⁺ + Cp + 2 e⁻ (X = Cp)", "ωB97M-V": 10.71, "PBE0-D3(BJ)": 10.75, "r²SCAN-D4": 10.77, "B2GP-PLYP-D3(BJ)": 10.86, "CCSD(T)": 10.85}, {"member": "e⁻ + GaHCl2 → GaCl2⁺ + H + 2 e⁻ (X = H)", "ωB97M-V": 11.4, "PBE0-D3(BJ)": 11.31, "r²SCAN-D4": 11.44, "B2GP-PLYP-D3(BJ)": 11.31, "CCSD(T)": 11.45}, {"member": "e⁻ + GaMeCl2 → GaCl2⁺ + CH3 + 2 e⁻ (X = Me)", "ωB97M-V": 11.34, "PBE0-D3(BJ)": 11.29, "r²SCAN-D4": 11.24, "B2GP-PLYP-D3(BJ)": 11.28, "CCSD(T)": 11.38}, {"member": "e⁻ + GaEtCl2 → GaCl2⁺ + C2H5 + 2 e⁻ (X = Et)", "ωB97M-V": 11.15, "PBE0-D3(BJ)": 11.09, "r²SCAN-D4": 11.04, "B2GP-PLYP-D3(BJ)": 11.12, "CCSD(T)": 11.23}, {"member": "e⁻ + Ga(CH2tBu)Cl2 → GaCl2⁺ + CH2tBu + 2 e⁻ (X = CH2tBu, neopentyl)", "ωB97M-V": 11.29, "PBE0-D3(BJ)": 11.22, "r²SCAN-D4": 11.16, "B2GP-PLYP-D3(BJ)": 11.27}, {"member": "e⁻ + Ga(CH2SiMe3)Cl2 → GaCl2⁺ + CH2SiMe3 + 2 e⁻ (X = CH2SiMe3, trimethylsilylmethyl)", "ωB97M-V": 11.42, "PBE0-D3(BJ)": 11.38, "r²SCAN-D4": 11.33, "B2GP-PLYP-D3(BJ)": 11.43}, {"member": "e⁻ + Ga(CH2Ph)Cl2 → GaCl2⁺ + CH2Ph + 2 e⁻ (X = CH2Ph, benzyl)", "note": "In the reference determinant of B2GP-PLYP-D3(BJ), CH2Ph is a mixture of spins (⟨S²⟩ is 0.95, against 0.75 for a pure doublet), which makes B2GP-PLYP-D3(BJ) less sure.", "ωB97M-V": 10.78, "PBE0-D3(BJ)": 10.73, "r²SCAN-D4": 10.67, "B2GP-PLYP-D3(BJ)": 10.95}, {"member": "e⁻ + GaPhCl2 → GaCl2⁺ + Ph + 2 e⁻ (X = Ph)", "ωB97M-V": 11.8, "PBE0-D3(BJ)": 11.73, "r²SCAN-D4": 11.68, "B2GP-PLYP-D3(BJ)": 11.88, "CCSD(T)": 11.91}, {"member": "e⁻ + Ga(SiMe3)Cl2 → GaCl2⁺ + SiMe3 + 2 e⁻ (X = SiMe3, trimethylsilyl)", "ωB97M-V": 11.31, "PBE0-D3(BJ)": 11.23, "r²SCAN-D4": 11.24, "B2GP-PLYP-D3(BJ)": 11.28, "CCSD(T)": 11.31}, {"member": "e⁻ + Ga(SiCl3)Cl2 → GaCl2⁺ + SiCl3 + 2 e⁻ (X = SiCl3, trichlorosilyl)", "ωB97M-V": 10.99, "PBE0-D3(BJ)": 10.93, "r²SCAN-D4": 10.92, "B2GP-PLYP-D3(BJ)": 10.99, "CCSD(T)": 11.04}, {"member": "e⁻ + Ga(GeH3)Cl2 → GaCl2⁺ + GeH3 + 2 e⁻ (X = GeH3, germyl)", "ωB97M-V": 10.91, "PBE0-D3(BJ)": 10.96, "r²SCAN-D4": 10.98, "B2GP-PLYP-D3(BJ)": 11.0, "CCSD(T)": 11.0}, {"member": "e⁻ + GaFCl2 → GaCl2⁺ + F + 2 e⁻ (X = F)", "ωB97M-V": 13.27, "PBE0-D3(BJ)": 13.17, "r²SCAN-D4": 13.37, "B2GP-PLYP-D3(BJ)": 13.28, "CCSD(T)": 13.4}, {"member": "e⁻ + GaCl2Br → GaCl2⁺ + Br + 2 e⁻ (X = Br)", "ωB97M-V": 11.59, "PBE0-D3(BJ)": 11.69, "r²SCAN-D4": 11.81, "B2GP-PLYP-D3(BJ)": 11.66, "CCSD(T)": 11.7}, {"member": "e⁻ + GaCl2I → GaCl2⁺ + I + 2 e⁻ (X = I)", "ωB97M-V": 10.94, "PBE0-D3(BJ)": 11.07, "r²SCAN-D4": 11.14, "B2GP-PLYP-D3(BJ)": 11.05, "CCSD(T)": 11.03}, {"member": "e⁻ + GaCl2(NH2) → GaCl2⁺ + NH2 + 2 e⁻ (X = NH2, amido)", "ωB97M-V": 11.8, "PBE0-D3(BJ)": 11.72, "r²SCAN-D4": 11.73, "B2GP-PLYP-D3(BJ)": 11.79, "CCSD(T)": 11.9}, {"member": "e⁻ + GaCl2(NHtBu) → GaCl2⁺ + NHtBu + 2 e⁻ (X = NHtBu, tert-butylamido)", "ωB97M-V": 11.58, "PBE0-D3(BJ)": 11.49, "r²SCAN-D4": 11.48, "B2GP-PLYP-D3(BJ)": 11.65}, {"member": "e⁻ + GaCl2(NMe2) → GaCl2⁺ + NMe2 + 2 e⁻ (X = NMe2, dimethylamido)", "ωB97M-V": 11.26, "PBE0-D3(BJ)": 11.18, "r²SCAN-D4": 11.17, "B2GP-PLYP-D3(BJ)": 11.35, "CCSD(T)": 11.45}, {"member": "e⁻ + GaCl2(NEtMe) → GaCl2⁺ + NEtMe + 2 e⁻ (X = NEtMe, ethylmethylamido)", "ωB97M-V": 11.23, "PBE0-D3(BJ)": 11.16, "r²SCAN-D4": 11.15, "B2GP-PLYP-D3(BJ)": 11.33, "CCSD(T)": 11.44}, {"member": "e⁻ + GaCl2(NEt2) → GaCl2⁺ + NEt2 + 2 e⁻ (X = NEt2, diethylamido)", "ωB97M-V": 11.23, "PBE0-D3(BJ)": 11.16, "r²SCAN-D4": 11.14, "B2GP-PLYP-D3(BJ)": 11.35}, {"member": "e⁻ + GaCl2(NiPr2) → GaCl2⁺ + NiPr2 + 2 e⁻ (X = NiPr2, diisopropylamido)", "ωB97M-V": 11.26, "PBE0-D3(BJ)": 11.18, "r²SCAN-D4": 11.15, "B2GP-PLYP-D3(BJ)": 11.37}, {"member": "e⁻ + GaCl2(NC4H8) → GaCl2⁺ + NC4H8 + 2 e⁻ (X = NC4H8, pyrrolidino)", "ωB97M-V": 11.2, "PBE0-D3(BJ)": 11.11, "r²SCAN-D4": 11.09, "B2GP-PLYP-D3(BJ)": 11.31, "CCSD(T)": 11.41}, {"member": "e⁻ + GaCl2(NSi2H6) → GaCl2⁺ + NSi2H6 + 2 e⁻ (X = NSi2H6, disilylamido)", "ωB97M-V": 12.02, "PBE0-D3(BJ)": 11.94, "r²SCAN-D4": 11.91, "B2GP-PLYP-D3(BJ)": 12.18, "CCSD(T)": 12.23}, {"member": "e⁻ + GaCl2(hmds) → GaCl2⁺ + hmds + 2 e⁻ (X = hmds, bis(trimethylsilyl)amido)", "ωB97M-V": 12.07, "PBE0-D3(BJ)": 12.0, "r²SCAN-D4": 11.97, "B2GP-PLYP-D3(BJ)": 12.24}, {"member": "e⁻ + GaCl2(OH) → GaCl2⁺ + OH + 2 e⁻ (X = OH, hydroxo)", "ωB97M-V": 12.31, "PBE0-D3(BJ)": 12.24, "r²SCAN-D4": 12.35, "B2GP-PLYP-D3(BJ)": 12.35, "CCSD(T)": 12.47}, {"member": "e⁻ + GaCl2(OMe) → GaCl2⁺ + OCH3 + 2 e⁻ (X = OMe, methoxo)", "ωB97M-V": 11.7, "PBE0-D3(BJ)": 11.59, "r²SCAN-D4": 11.67, "B2GP-PLYP-D3(BJ)": 11.81, "CCSD(T)": 11.93}, {"member": "e⁻ + GaCl2(OiPr) → GaCl2⁺ + OiPr + 2 e⁻ (X = OiPr, isopropoxo)", "ωB97M-V": 11.81, "PBE0-D3(BJ)": 11.71, "r²SCAN-D4": 11.79, "B2GP-PLYP-D3(BJ)": 11.95, "CCSD(T)": 12.06}, {"member": "e⁻ + GaCl2(OtBu) → GaCl2⁺ + OtBu + 2 e⁻ (X = OtBu, tert-butoxo)", "ωB97M-V": 11.84, "PBE0-D3(BJ)": 11.73, "r²SCAN-D4": 11.8, "B2GP-PLYP-D3(BJ)": 11.98}, {"member": "e⁻ + GaCl2(OCH2CF3) → GaCl2⁺ + OCH2CF3 + 2 e⁻ (X = OCH2CF3, 2,2,2-trifluoroethoxo)", "ωB97M-V": 11.87, "PBE0-D3(BJ)": 11.72, "r²SCAN-D4": 11.84, "B2GP-PLYP-D3(BJ)": 11.97}, {"member": "e⁻ + GaCl2(OPh) → GaCl2⁺ + OPh + 2 e⁻ (X = OPh, phenoxo)", "note": "In the reference determinant of B2GP-PLYP-D3(BJ), OPh is a mixture of spins (⟨S²⟩ is 0.97, against 0.75 for a pure doublet), which makes B2GP-PLYP-D3(BJ) less sure.", "ωB97M-V": 11.0, "PBE0-D3(BJ)": 10.93, "r²SCAN-D4": 10.98, "B2GP-PLYP-D3(BJ)": 11.28}, {"member": "e⁻ + GaCl2(OSiH3) → GaCl2⁺ + SiH3O + 2 e⁻ (X = OSiH3, siloxo)", "ωB97M-V": 12.47, "PBE0-D3(BJ)": 12.37, "r²SCAN-D4": 12.44, "B2GP-PLYP-D3(BJ)": 12.62, "CCSD(T)": 12.7}, {"member": "e⁻ + GaCl2(OSiMe3) → GaCl2⁺ + OSiMe3 + 2 e⁻ (X = OSiMe3, trimethylsiloxo)", "ωB97M-V": 12.53, "PBE0-D3(BJ)": 12.43, "r²SCAN-D4": 12.48, "B2GP-PLYP-D3(BJ)": 12.69}, {"member": "e⁻ + GaCl2(SMe) → GaCl2⁺ + SMe + 2 e⁻ (X = SMe, methanethiolato)", "ωB97M-V": 11.37, "PBE0-D3(BJ)": 11.37, "r²SCAN-D4": 11.43, "B2GP-PLYP-D3(BJ)": 11.39, "CCSD(T)": 11.46}, {"member": "e⁻ + GaCl2(StBu) → GaCl2⁺ + StBu + 2 e⁻ (X = StBu, tert-butanethiolato)", "ωB97M-V": 11.45, "PBE0-D3(BJ)": 11.46, "r²SCAN-D4": 11.51, "B2GP-PLYP-D3(BJ)": 11.5}, {"member": "e⁻ + GaCl2(hfac) → GaCl2⁺ + hfac + 2 e⁻ (X = hfac, hexafluoroacetylacetonato)", "ωB97M-V": 12.49, "PBE0-D3(BJ)": 12.47, "r²SCAN-D4": 12.6, "B2GP-PLYP-D3(BJ)": 12.76}, {"member": "e⁻ + GaCl2(Me-amd) → GaCl2⁺ + Me-amd + 2 e⁻ (X = Me-amd, N,N'-dimethylacetamidinato)", "ωB97M-V": 12.23, "PBE0-D3(BJ)": 12.18, "r²SCAN-D4": 12.17, "B2GP-PLYP-D3(BJ)": 12.45}, {"member": "e⁻ + GaCl2(iPr-amd) → GaCl2⁺ + iPr-amd + 2 e⁻ (X = iPr-amd, N,N'-diisopropylacetamidinato)", "ωB97M-V": 12.39, "PBE0-D3(BJ)": 12.34, "r²SCAN-D4": 12.33, "B2GP-PLYP-D3(BJ)": 12.63}, {"member": "e⁻ + GaCl2(dmae) → GaCl2⁺ + dmae + 2 e⁻ (X = dmae, 2-dimethylaminoethoxo)", "ωB97M-V": 12.89, "PBE0-D3(BJ)": 12.68, "r²SCAN-D4": 12.64, "B2GP-PLYP-D3(BJ)": 13.13}, {"member": "e⁻ + GaCl2(dmp) → GaCl2⁺ + dmp + 2 e⁻ (X = dmp, 3-dimethylaminopropyl)", "ωB97M-V": 12.3, "PBE0-D3(BJ)": 12.2, "r²SCAN-D4": 12.17, "B2GP-PLYP-D3(BJ)": 12.37}], "agreement": {"margin": 0.05, "all methods": {"on_each_member's_sign": {"agree": 38, "disagree": 0}, "on_each_pair's_order": {"agree": 601, "disagree": 23, "too_close_to_tell": 79}}, "PBE0-D3(BJ) against ωB97M-V": {"on_each_member's_sign": {"agree": 38, "disagree": 0}, "on_each_pair's_order": {"agree": 647, "disagree": 2, "too_close_to_tell": 54}, "mean_difference": -0.0603, "mean_absolute_difference_as_percent_of_the_mean_size": 0.7, "mean_absolute_difference_in_changes_between_members_as_percent_of_their_mean_size": 9.1}, "r²SCAN-D4 against ωB97M-V": {"on_each_member's_sign": {"agree": 38, "disagree": 0}, "on_each_pair's_order": {"agree": 638, "disagree": 7, "too_close_to_tell": 58}, "mean_difference": -0.0374, "mean_absolute_difference_as_percent_of_the_mean_size": 0.8, "mean_absolute_difference_in_changes_between_members_as_percent_of_their_mean_size": 14.9}, "B2GP-PLYP-D3(BJ) against ωB97M-V": {"on_each_member's_sign": {"agree": 38, "disagree": 0}, "on_each_pair's_order": {"agree": 628, "disagree": 10, "too_close_to_tell": 65}, "mean_difference": 0.095, "mean_absolute_difference_as_percent_of_the_mean_size": 0.9, "mean_absolute_difference_in_changes_between_members_as_percent_of_their_mean_size": 15.0}, "CCSD(T) against ωB97M-V": {"on_each_member's_sign": {"agree": 21, "disagree": 0}, "on_each_pair's_order": {"agree": 183, "disagree": 4, "too_close_to_tell": 23}, "mean_difference": 0.132, "mean_absolute_difference_as_percent_of_the_mean_size": 1.1, "mean_absolute_difference_in_changes_between_members_as_percent_of_their_mean_size": 12.8}}}, {"quantity": "the threshold at 0 K of dissociative attachment, with the electron on what remains, in eV", "methods_and_checks": ["A threshold is the least energy that an electron has to bring for the parts at rest, with no barrier or resonance calculated, and a negative one means that the step gives out energy. Single points in PySCF, in a triple-zeta basis with diffuse functions (quadruple zeta for CCSD(T)), on ωB97X-D3(BJ) structures, with a shared spin–orbit shift and, unless the value is vertical, zero-point energy. A member may never have been made. Each ion has the lowest form that any start reached. Other isomers weren't searched for, and may lie lower. Thresholds of attachment aren't checked against measurements."], "members": [{"member": "e⁻ + GaCpCl2 → GaCl2⁻ + Cp (X = Cp)", "ωB97M-V": -0.53, "PBE0-D3(BJ)": -0.4, "r²SCAN-D4": -0.44, "B2GP-PLYP-D3(BJ)": -0.28, "CCSD(T)": -0.37}, {"member": "e⁻ + GaHCl2 → GaCl2⁻ + H (X = H)", "ωB97M-V": 0.16, "PBE0-D3(BJ)": 0.16, "r²SCAN-D4": 0.23, "B2GP-PLYP-D3(BJ)": 0.18, "CCSD(T)": 0.23}, {"member": "e⁻ + GaMeCl2 → GaCl2⁻ + CH3 (X = Me)", "ωB97M-V": 0.1, "PBE0-D3(BJ)": 0.14, "r²SCAN-D4": 0.02, "B2GP-PLYP-D3(BJ)": 0.14, "CCSD(T)": 0.16}, {"member": "e⁻ + GaEtCl2 → GaCl2⁻ + C2H5 (X = Et)", "ωB97M-V": -0.09, "PBE0-D3(BJ)": -0.07, "r²SCAN-D4": -0.18, "B2GP-PLYP-D3(BJ)": -0.02, "CCSD(T)": 0.01}, {"member": "e⁻ + Ga(CH2tBu)Cl2 → GaCl2⁻ + CH2tBu (X = CH2tBu, neopentyl)", "ωB97M-V": 0.05, "PBE0-D3(BJ)": 0.06, "r²SCAN-D4": -0.05, "B2GP-PLYP-D3(BJ)": 0.13}, {"member": "e⁻ + Ga(CH2SiMe3)Cl2 → GaCl2⁻ + CH2SiMe3 (X = CH2SiMe3, trimethylsilylmethyl)", "ωB97M-V": 0.18, "PBE0-D3(BJ)": 0.22, "r²SCAN-D4": 0.11, "B2GP-PLYP-D3(BJ)": 0.29}, {"member": "e⁻ + Ga(CH2Ph)Cl2 → GaCl2⁻ + CH2Ph (X = CH2Ph, benzyl)", "note": "In the reference determinant of B2GP-PLYP-D3(BJ), CH2Ph is a mixture of spins (⟨S²⟩ is 0.95, against 0.75 for a pure doublet), which makes B2GP-PLYP-D3(BJ) less sure.", "ωB97M-V": -0.45, "PBE0-D3(BJ)": -0.42, "r²SCAN-D4": -0.54, "B2GP-PLYP-D3(BJ)": -0.19}, {"member": "e⁻ + GaPhCl2 → GaCl2⁻ + Ph (X = Ph)", "ωB97M-V": 0.56, "PBE0-D3(BJ)": 0.57, "r²SCAN-D4": 0.46, "B2GP-PLYP-D3(BJ)": 0.74, "CCSD(T)": 0.69}, {"member": "e⁻ + Ga(SiMe3)Cl2 → GaCl2⁻ + SiMe3 (X = SiMe3, trimethylsilyl)", "ωB97M-V": 0.08, "PBE0-D3(BJ)": 0.08, "r²SCAN-D4": 0.02, "B2GP-PLYP-D3(BJ)": 0.15, "CCSD(T)": 0.1}, {"member": "e⁻ + Ga(SiCl3)Cl2 → GaCl2⁻ + SiCl3 (X = SiCl3, trichlorosilyl)", "ωB97M-V": -0.25, "PBE0-D3(BJ)": -0.22, "r²SCAN-D4": -0.3, "B2GP-PLYP-D3(BJ)": -0.14, "CCSD(T)": -0.18}, {"member": "e⁻ + Ga(GeH3)Cl2 → GaCl2⁻ + GeH3 (X = GeH3, germyl)", "ωB97M-V": -0.32, "PBE0-D3(BJ)": -0.19, "r²SCAN-D4": -0.24, "B2GP-PLYP-D3(BJ)": -0.13, "CCSD(T)": -0.21}, {"member": "e⁻ + GaFCl2 → GaCl2⁻ + F (X = F)", "ωB97M-V": 2.03, "PBE0-D3(BJ)": 2.02, "r²SCAN-D4": 2.16, "B2GP-PLYP-D3(BJ)": 2.14, "CCSD(T)": 2.19}, {"member": "e⁻ + GaCl2Br → GaCl2⁻ + Br (X = Br)", "ωB97M-V": 0.35, "PBE0-D3(BJ)": 0.54, "r²SCAN-D4": 0.59, "B2GP-PLYP-D3(BJ)": 0.52, "CCSD(T)": 0.48}, {"member": "e⁻ + GaCl2I → GaCl2⁻ + I (X = I)", "ωB97M-V": -0.3, "PBE0-D3(BJ)": -0.08, "r²SCAN-D4": -0.07, "B2GP-PLYP-D3(BJ)": -0.08, "CCSD(T)": -0.19}, {"member": "e⁻ + GaCl2(NH2) → GaCl2⁻ + NH2 (X = NH2, amido)", "ωB97M-V": 0.56, "PBE0-D3(BJ)": 0.57, "r²SCAN-D4": 0.52, "B2GP-PLYP-D3(BJ)": 0.66, "CCSD(T)": 0.68}, {"member": "e⁻ + GaCl2(NHtBu) → GaCl2⁻ + NHtBu (X = NHtBu, tert-butylamido)", "ωB97M-V": 0.34, "PBE0-D3(BJ)": 0.34, "r²SCAN-D4": 0.27, "B2GP-PLYP-D3(BJ)": 0.51}, {"member": "e⁻ + GaCl2(NMe2) → GaCl2⁻ + NMe2 (X = NMe2, dimethylamido)", "ωB97M-V": 0.02, "PBE0-D3(BJ)": 0.02, "r²SCAN-D4": -0.05, "B2GP-PLYP-D3(BJ)": 0.21, "CCSD(T)": 0.24}, {"member": "e⁻ + GaCl2(NEtMe) → GaCl2⁻ + NEtMe (X = NEtMe, ethylmethylamido)", "ωB97M-V": -0.01, "PBE0-D3(BJ)": 0.0, "r²SCAN-D4": -0.07, "B2GP-PLYP-D3(BJ)": 0.2, "CCSD(T)": 0.23}, {"member": "e⁻ + GaCl2(NEt2) → GaCl2⁻ + NEt2 (X = NEt2, diethylamido)", "ωB97M-V": 0.0, "PBE0-D3(BJ)": 0.0, "r²SCAN-D4": -0.07, "B2GP-PLYP-D3(BJ)": 0.21}, {"member": "e⁻ + GaCl2(NiPr2) → GaCl2⁻ + NiPr2 (X = NiPr2, diisopropylamido)", "ωB97M-V": 0.03, "PBE0-D3(BJ)": 0.02, "r²SCAN-D4": -0.07, "B2GP-PLYP-D3(BJ)": 0.24}, {"member": "e⁻ + GaCl2(NC4H8) → GaCl2⁻ + NC4H8 (X = NC4H8, pyrrolidino)", "ωB97M-V": -0.04, "PBE0-D3(BJ)": -0.04, "r²SCAN-D4": -0.12, "B2GP-PLYP-D3(BJ)": 0.17, "CCSD(T)": 0.19}, {"member": "e⁻ + GaCl2(NSi2H6) → GaCl2⁻ + NSi2H6 (X = NSi2H6, disilylamido)", "ωB97M-V": 0.78, "PBE0-D3(BJ)": 0.78, "r²SCAN-D4": 0.7, "B2GP-PLYP-D3(BJ)": 1.04, "CCSD(T)": 1.01}, {"member": "e⁻ + GaCl2(hmds) → GaCl2⁻ + hmds (X = hmds, bis(trimethylsilyl)amido)", "ωB97M-V": 0.83, "PBE0-D3(BJ)": 0.84, "r²SCAN-D4": 0.75, "B2GP-PLYP-D3(BJ)": 1.1}, {"member": "e⁻ + GaCl2(OH) → GaCl2⁻ + OH (X = OH, hydroxo)", "ωB97M-V": 1.07, "PBE0-D3(BJ)": 1.08, "r²SCAN-D4": 1.14, "B2GP-PLYP-D3(BJ)": 1.21, "CCSD(T)": 1.25}, {"member": "e⁻ + GaCl2(OMe) → GaCl2⁻ + OCH3 (X = OMe, methoxo)", "ωB97M-V": 0.46, "PBE0-D3(BJ)": 0.43, "r²SCAN-D4": 0.46, "B2GP-PLYP-D3(BJ)": 0.67, "CCSD(T)": 0.71}, {"member": "e⁻ + GaCl2(OiPr) → GaCl2⁻ + OiPr (X = OiPr, isopropoxo)", "ωB97M-V": 0.58, "PBE0-D3(BJ)": 0.55, "r²SCAN-D4": 0.57, "B2GP-PLYP-D3(BJ)": 0.81, "CCSD(T)": 0.84}, {"member": "e⁻ + GaCl2(OtBu) → GaCl2⁻ + OtBu (X = OtBu, tert-butoxo)", "ωB97M-V": 0.6, "PBE0-D3(BJ)": 0.58, "r²SCAN-D4": 0.59, "B2GP-PLYP-D3(BJ)": 0.84}, {"member": "e⁻ + GaCl2(OCH2CF3) → GaCl2⁻ + OCH2CF3 (X = OCH2CF3, 2,2,2-trifluoroethoxo)", "ωB97M-V": 0.63, "PBE0-D3(BJ)": 0.57, "r²SCAN-D4": 0.62, "B2GP-PLYP-D3(BJ)": 0.83}, {"member": "e⁻ + GaCl2(OPh) → GaCl2⁻ + OPh (X = OPh, phenoxo)", "note": "In the reference determinant of B2GP-PLYP-D3(BJ), OPh is a mixture of spins (⟨S²⟩ is 0.97, against 0.75 for a pure doublet), which makes B2GP-PLYP-D3(BJ) less sure.", "ωB97M-V": -0.24, "PBE0-D3(BJ)": -0.23, "r²SCAN-D4": -0.23, "B2GP-PLYP-D3(BJ)": 0.14}, {"member": "e⁻ + GaCl2(OSiH3) → GaCl2⁻ + SiH3O (X = OSiH3, siloxo)", "ωB97M-V": 1.23, "PBE0-D3(BJ)": 1.21, "r²SCAN-D4": 1.22, "B2GP-PLYP-D3(BJ)": 1.48, "CCSD(T)": 1.48}, {"member": "e⁻ + GaCl2(OSiMe3) → GaCl2⁻ + OSiMe3 (X = OSiMe3, trimethylsiloxo)", "ωB97M-V": 1.29, "PBE0-D3(BJ)": 1.27, "r²SCAN-D4": 1.27, "B2GP-PLYP-D3(BJ)": 1.55}, {"member": "e⁻ + GaCl2(SMe) → GaCl2⁻ + SMe (X = SMe, methanethiolato)", "ωB97M-V": 0.13, "PBE0-D3(BJ)": 0.22, "r²SCAN-D4": 0.22, "B2GP-PLYP-D3(BJ)": 0.25, "CCSD(T)": 0.24}, {"member": "e⁻ + GaCl2(StBu) → GaCl2⁻ + StBu (X = StBu, tert-butanethiolato)", "ωB97M-V": 0.22, "PBE0-D3(BJ)": 0.31, "r²SCAN-D4": 0.29, "B2GP-PLYP-D3(BJ)": 0.36}, {"member": "e⁻ + GaCl2(hfac) → GaCl2⁻ + hfac (X = hfac, hexafluoroacetylacetonato)", "ωB97M-V": 1.25, "PBE0-D3(BJ)": 1.32, "r²SCAN-D4": 1.38, "B2GP-PLYP-D3(BJ)": 1.62}, {"member": "e⁻ + GaCl2(Me-amd) → GaCl2⁻ + Me-amd (X = Me-amd, N,N'-dimethylacetamidinato)", "ωB97M-V": 1.0, "PBE0-D3(BJ)": 1.03, "r²SCAN-D4": 0.96, "B2GP-PLYP-D3(BJ)": 1.31}, {"member": "e⁻ + GaCl2(iPr-amd) → GaCl2⁻ + iPr-amd (X = iPr-amd, N,N'-diisopropylacetamidinato)", "ωB97M-V": 1.16, "PBE0-D3(BJ)": 1.19, "r²SCAN-D4": 1.12, "B2GP-PLYP-D3(BJ)": 1.49}, {"member": "e⁻ + GaCl2(dmae) → GaCl2⁻ + dmae (X = dmae, 2-dimethylaminoethoxo)", "ωB97M-V": 1.66, "PBE0-D3(BJ)": 1.52, "r²SCAN-D4": 1.43, "B2GP-PLYP-D3(BJ)": 1.99}, {"member": "e⁻ + GaCl2(dmp) → GaCl2⁻ + dmp (X = dmp, 3-dimethylaminopropyl)", "ωB97M-V": 1.07, "PBE0-D3(BJ)": 1.05, "r²SCAN-D4": 0.96, "B2GP-PLYP-D3(BJ)": 1.23}], "agreement": {"margin": 0.05, "all methods": {"on_each_member's_sign": {"agree": 28, "disagree": 5, "too_close_to_tell": 5}, "on_each_pair's_order": {"agree": 601, "disagree": 24, "too_close_to_tell": 78}}, "PBE0-D3(BJ) against ωB97M-V": {"on_each_member's_sign": {"agree": 32, "disagree": 0, "too_close_to_tell": 6}, "on_each_pair's_order": {"agree": 646, "disagree": 2, "too_close_to_tell": 55}, "mean_difference": 0.0224, "mean_absolute_difference_as_percent_of_the_mean_size": 7.6, "mean_absolute_difference_in_changes_between_members_as_percent_of_their_mean_size": 9.4}, "r²SCAN-D4 against ωB97M-V": {"on_each_member's_sign": {"agree": 30, "disagree": 0, "too_close_to_tell": 8}, "on_each_pair's_order": {"agree": 637, "disagree": 7, "too_close_to_tell": 59}, "mean_difference": -0.0147, "mean_absolute_difference_as_percent_of_the_mean_size": 14.4, "mean_absolute_difference_in_changes_between_members_as_percent_of_their_mean_size": 15.1}, "B2GP-PLYP-D3(BJ) against ωB97M-V": {"on_each_member's_sign": {"agree": 30, "disagree": 1, "too_close_to_tell": 7}, "on_each_pair's_order": {"agree": 628, "disagree": 11, "too_close_to_tell": 64}, "mean_difference": 0.194, "mean_absolute_difference_as_percent_of_the_mean_size": 35.7, "mean_absolute_difference_in_changes_between_members_as_percent_of_their_mean_size": 14.6}, "CCSD(T) against ωB97M-V": {"on_each_member's_sign": {"agree": 17, "disagree": 0, "too_close_to_tell": 4}, "on_each_pair's_order": {"agree": 182, "disagree": 5, "too_close_to_tell": 23}, "mean_difference": 0.153, "mean_absolute_difference_as_percent_of_the_mean_size": 33.3, "mean_absolute_difference_in_changes_between_members_as_percent_of_their_mean_size": 12.9}}}]}